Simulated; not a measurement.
{"formula": "KCuPO4", "space_group": "Cmce", "property": "band gap and magnetic moments under pressure", "method": {"name": "r²SCAN, from cells of slightly less and more volume with the shape and atoms relaxed, at 0 K", "program": "dft", "known_error": "In our tests of r²SCAN on nine mostly stiff crystals without moments, the gap's dE/d ln V was on average 1.0 eV from the measured one and its dE/dP 7 meV per GPa, though a soft crystal's error per GPa can be many times that, and those tests say nothing of a magnet's slopes."}, "notes": ["The remaining notes are on the crystal's structure and ground state.", "r²SCAN can choose the wrong magnetic order, or give one to a crystal that really has none."], "caution": "Some of these results are doubtful; see the notes after them.", "values": {"gap_slope_with_pressure_meV_per_GPa": 6.0, "gap_slope_with_log_volume_eV": -0.25, "least_direct_gap_slope_with_log_volume_eV": 0.11, "log_moment_slope_with_log_volume": 0.07, "hydrostatic_bulk_modulus_GPa": 42.1}, "structure": {"cell": {"a": 7.022, "b": 6.51, "c": 17.834}, "sites": [["K", "8f", 0, 0.0137, 0.1715], ["Cu", "8c", 0.25, 0.25, 0], ["P", "8f", 0, 0.015, 0.3941], ["O", "8f", 0, 0.0969, 0.3156], ["O", "8f", 0, 0.1952, 0.4547], ["O", "16g", 0.1817, 0.1137, 0.5908]], "relaxed_in": "r²SCAN", "starting_structure": "a calculated one from the Materials Cloud three-dimensional crystals database, as copied in the data set Massive Atomic Diversity"}, "ground_state": {"method": "r²SCAN", "program": "dft", "energy_above_hull_meV_per_atom": 0, "band_gap_eV": 1.74, "magnetic_order": "antiferromagnetic"}, "notes_on_the_results": {"notes": ["With 2% less and more volume (steps of 0.02 in ln V), and the shape and atoms relaxed, in the same magnetic order, the pressure changes by +0.91 and −0.78 GPa, which is a bulk modulus of 42.1 GPa. Each 1% of volume changes a by 0.03%, b by 0.65% and c by 0.31%.", "The r²SCAN gap changes by +5 meV when squeezed and by −5 meV when stretched, so dE/d ln V is −0.25 eV and dE/dP is 6.0 meV per GPa.", "The least direct gap changes by −2 meV when squeezed and by +3 meV when stretched, so its dE/d ln V is 0.11 eV and its dE/dP is −2.6 meV per GPa.", "The integral of the spin density's size, which is 0.14 μB per atom, changes by −0.14% when squeezed and by +0.13% when stretched, so d ln m/d ln V is 0.07.", "A slope of under 1 eV in the volume is within the method's error, so even its sign is unsure.", "The remaining notes are on the crystal's structure and ground state.", "Without a U, the gap in r²SCAN of a compound with moments on an open d shell can be several times too narrow."]}, "run_times": {"this_property": ["r²SCAN relaxation in a fixed cell, 8 runs (28 atoms, 120 k-points, spin-polarised): from 41 s (2 steps) to 93 s (6 steps) on 16 vCPUs (AMD EPYC), summing to 8.7 min.", "r²SCAN single point with band energies, 3 runs (28 atoms, 120 k-points, bands at 61 k-points, spin-polarised): 36 to 43 s each on 16 vCPUs (AMD EPYC), summing to 2.0 min.", "Together these used 2.9 vCPU-hours."]}}